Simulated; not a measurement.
{"material": "amorphous Zr₇₂Ta₂₈ oxide", "nominal_atomic_percent": {"O": 68.15, "Ta": 8.92, "Zr": 22.93}, "how_its_cells_were_made": "The learned potential PET-MAD-S 1.6 cooled 6 melts of about 100 atoms (starting temperature 4000 to 4500 K) at 87 to 98 K/ps, with its pressure corrected to DFT's, to 45% of their starting temperature, and then to 300 K in a few ps. VASP, in r²SCAN+rVV10 without spin, then relaxed each glass's atoms and volume at 0 K. Springs kept the hot anions from pairing. So fast a quench leaves more disorder than a real glass has, and the composition may really crystallise or unmix.", "cells": 6, "density": {"method": "The volume that VASP's r²SCAN+rVV10 gave after the learned potential's quench.", "known_error": "It was 4% from the measured density (root mean square) in 45 oxide glasses and dense films.", "g_per_cm3": 6.28}, "thermal_conductivity": {"method": "Calculated by the harmonic theory of Allen and Feldman, in r²SCAN+rVV10 without spin, by our plane-wave PAW DFT code. That relaxed each cell's atoms again at its volume, to 0.003 eV/Å, and found its force constants by perturbation theory, at 500 eV and Γ. They were interpolated to 4×4×4 wavevectors, with the long-ranged forces of the Born charges. A mode's diffusivity sums its couplings to the others by the heat flux, and we gave that sum's delta function a Gaussian's standard deviation of 1.1 to 1.2 meV, which is four spacings of the lower half of the modes. The modes have Bose–Einstein statistics, and the structure is frozen at every temperature. Anharmonicity, the long free paths of sound waves, any electrons' heat and a film's interfaces are left out.", "known_error": "It usually reads low, and it failed its check on films. For about 55 bulk oxide glasses at room temperature, it gave a median 0.8 of the measured value, and 0.65 to 1.1 for eight in ten. About a quarter of those were measured as diffusivities, which we multiplied by our own heat capacities. For 19 oxide and nitride films the median was 0.8 too, but that range was 0.5 to 1.6, and it predicted the changes between one laboratory's films no better than assuming none. In–Zn and In–Ga–Zn oxides read 0.45 to 0.75, and no oxide of Hf or Zr could be checked. Other temperatures are nearly unchecked, and the cold values can be much lower still, as Si₃N₄'s was at 100 K.", "numerical_tests": "In tests on three to fourteen oxide cells each, other k-points, a higher cutoff or HSE06 moved the value at 300 K by under 2%. Twice the atoms moved Al₂O₃'s by 2%, and SiO₂'s by −1 ± 8%. VASP's force constants, with our own sum, agreed within 3% in two cells.", "cautions": ["Some of these results are doubtful; see the notes after them."], "at_300_k_w_per_m_k": 0.934, "its_standard_error_over_the_cells": 0.02, "by_cell_at_300_k_w_per_m_k": {"1": 0.993, "2": 0.92, "3": 0.888, "4": 0.946, "5": 0.972, "6": 0.887}, "thermal_diffusivity_at_300_k_mm2_per_s": 0.381, "by_temperature_w_per_m_k": {"100 K": 0.448, "150 K": 0.634, "200 K": 0.77, "250 K": 0.866, "300 K": 0.934, "400 K": 1.02, "500 K": 1.07, "600 K": 1.1}, "notes_on_the_results": {"cautions": ["In cell 4, some interpolated modes away from Γ are imaginary, and are left out."]}}, "minimum_thermal_conductivity": {"method": "Cahill and Pohl's formula, for comparison, with the speeds of sound from Voigt's averages of VASP's r²SCAN+rVV10 elastic constants. For those a learned potential proposed how the ions follow a strain.", "known_error": "For about 75 oxides and nitrides, the value at 300 K was a median 1.0 times the measured one, and 0.7 to 1.6 for eight in ten. Such cells' Young's moduli average about a fifth under the measured ones, so the speeds are probably a tenth low.", "longitudinal_and_transverse_speeds_km_per_s": [5.3, 2.68], "at_300_k_w_per_m_k": 0.96, "at_high_temperature_w_per_m_k": 1.1}, "thermodynamics": {"method": "Our harmonic sums over the same r²SCAN+rVV10 modes of our DFT code, at constant volume.", "known_error": "They weren't checked against measurements. They leave out anharmonicity, expansion, the glass transition and the configurational entropy.", "heat_capacity_j_per_g_k": {"100 K": 0.154, "150 K": 0.239, "200 K": 0.306, "250 K": 0.355, "300 K": 0.391, "400 K": 0.436, "500 K": 0.463, "600 K": 0.478}, "vibrational_entropy_at_300_k_j_per_k_and_mole_of_atoms": 19.1, "zero_point_energy_mev_per_atom": 69.5}, "vibrations": {"method": "Our sums over the same harmonic r²SCAN+rVV10 modes and Allen–Feldman diffusivities of our DFT code, with the cells pooled. A participation ratio is 1 where all atoms share a mode's energy equally.", "known_error": "They weren't checked against measurements. In four cells of various glasses, VASP's wavenumbers agreed within about 5 cm⁻¹ (root mean square). So small a cell describes the lowest band poorly, and overstates a localised mode's participation ratio.", "columns": ["per cent of the modes", "their mean diffusivity in mm²/s", "per cent of the conductivity at 300 K", "their mean participation ratio at Γ", "per cent of the infrared intensity at Γ, by the Born charges of every cell"], "by_wavenumber_per_cm": {"0 to 50": [1.5, 1.033, 5.2, 0.21, 0.1], "50 to 100": [6.0, 0.571, 11.8, 0.26, 0.6], "100 to 150": [8.5, 0.461, 13.3, 0.31, 1.5], "150 to 200": [9.1, 0.427, 12.8, 0.38, 3.6], "200 to 250": [9.1, 0.383, 11.0, 0.42, 6.1], "250 to 300": [9.0, 0.353, 9.6, 0.43, 11.7], "300 to 350": [8.0, 0.326, 7.5, 0.43, 13.0], "350 to 400": [7.1, 0.314, 6.0, 0.39, 11.7], "400 to 450": [7.3, 0.3, 5.5, 0.37, 12.2], "450 to 500": [7.1, 0.289, 4.8, 0.35, 9.4], "500 to 550": [5.8, 0.28, 3.4, 0.3, 8.2], "550 to 600": [5.0, 0.296, 2.8, 0.27, 7.9], "600 to 650": [4.5, 0.287, 2.2, 0.26, 4.7], "650 to 700": [2.8, 0.293, 1.3, 0.27, 2.8], "700 to 750": [2.8, 0.302, 1.2, 0.26, 2.5], "750 to 800": [2.7, 0.28, 1.0, 0.22, 1.3], "800 to 850": [2.0, 0.173, 0.4, 0.14, 1.4], "850 to 900": [1.1, 0.109, 0.1, 0.08, 0.8], "900 to 950": [0.6, 0.07, 0.0, 0.04, 0.6], "950 to 1000": [0.1, 0.014, 0.0, 0.03, 0.0]}}, "dielectric_response": {"method": "Perturbation theory in r²SCAN+rVV10 by our DFT code, on a shifted 2×2×2 mesh, with the ions' part from the harmonic modes at Γ. One soft mode can dominate that part in a cell, so these are medians over every cell.", "known_error": "These weren't themselves checked against measurements. In 356 oxide cells both constants were a median 2% above those of a method in VASP, whose static constant erred by about 25% against measured oxides. That one was 1.6 to 1.8 times too high for five of nine films with much La or Zr, and only 0.4 to 0.6 of the four highest measured constants, those of Nb₂O₅, SrTa₂O₆, LaLuO₃ and a bismuth borate.", "electronic_dielectric_constant": 4.66, "static_dielectric_constant": 22.2, "mean_born_charges_e": {"O": -2.56, "Ta": 6.1, "Zr": 5.24}}, "run_times": ["r²SCAN+rVV10 relaxation, perturbation theory with a field and Allen–Feldman sums in our DFT code, 6 runs (97 to 104 atoms): 469 to 660 s each on 16 vCPUs (AMD EPYC)."]}